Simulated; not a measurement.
{"formula": "Y6RhS4", "space_group": "Cmcm", "property": "electric field gradients and quadrupole couplings", "method": {"name": "r²SCAN", "program": "dft", "known_error": "These runs use the DFT code's usual PAW data, as the ground state did."}, "notes": ["The gradients are for atoms at rest. Vzz is the tensor's principal value of largest size. A coupling is the size of eQVzz/h, for the isotope's tabulated quadrupole moment Q (Stone, IAEA, INDC(NDS)-0833, 2021). A site's number counts its element's sites in the structure's order."], "caution": "Some of these results are doubtful; see the notes after them.", "structure": {"cell": {"a": 3.839, "b": 12.903, "c": 20.159}, "sites": [["Y", "4a", 0, 0, 0], ["Y", "4c", 0, 0.1763, 0.25], ["Y", "8f", 0, 0.273, 0.5883], ["Y", "8f", 0, 0.4407, 0.1665], ["Rh", "4c", 0, 0.8309, 0.25], ["S", "8f", 0, 0.0856, 0.1236], ["S", "8f", 0, 0.36, 0.0384]], "relaxed_in": "r²SCAN", "starting_structure": "a guess, made by putting other elements into another crystal's structure, and relaxing or resizing it with learned potentials"}, "values": {"sites": {"Y1": {"Vzz_1e21_V_per_m2": -1.74, "asymmetry": 0.37}, "Y2": {"Vzz_1e21_V_per_m2": 0.49, "asymmetry": 0.68}, "Y3": {"Vzz_1e21_V_per_m2": -1.16, "asymmetry": 0.11}, "Y4": {"Vzz_1e21_V_per_m2": 4.84, "asymmetry": 0.44}, "Rh": {"Vzz_1e21_V_per_m2": -13.1, "asymmetry": 0.57}, "S1": {"Vzz_1e21_V_per_m2": -0.58, "asymmetry": 0.18, "Vzz_axis": "at 30° to its shortest bond (to Y)", "isotope": "33S", "quadrupole_coupling_size_MHz": 0.978, "highest_NQR_line_MHz": 0.491}, "S2": {"Vzz_1e21_V_per_m2": 0.43, "asymmetry": 0.83, "Vzz_axis": "at 69° to its shortest bond (to Y)", "isotope": "33S", "quadrupole_coupling_size_MHz": 0.725, "highest_NQR_line_MHz": 0.402}}}, "ground_state": {"method": "r²SCAN", "program": "dft", "energy_above_hull_meV_per_atom": 0, "magnetic_order": "ferromagnetic", "kind_of_order_is_decided_in_this_method": false}, "notes_on_the_results": {"notes": ["At S2, a coarser mesh of k-points changes the gradient by 6%.", "By Löwdin's projections in the DFT code, S1's p orbital along the axis of Vzz holds 1.59 electrons, and the two across it 1.58 each on average; S2's p orbital along the axis of Vzz holds 1.57 electrons, and the two across it 1.58 each on average. These counts move charge from anions to cations, so they compare only between sites with like neighbours, and to about 0.03 electron. In our tests an imbalance of under 0.2 electron followed the gradient poorly.", "At Y1, Y2, Y3, Y4 and Rh, a coarser mesh of k-points may change the gradient by up to a quarter, or by 0.04 × 10²¹ V/m² where it is small.", "Where the asymmetry is near 1, Vzz's sign and axis say little.", "The remaining notes are on the crystal's structure and ground state.", "The magnetic order is undecided, since no order with opposed spins was tried. DFT often gives a metal weak moments that the real one lacks, so this one's may not be real."]}, "run_times": {"this_property": ["r²SCAN single point with electric field gradients (22 atoms, 480 k-points, spin-polarised): 7.5 min on 16 vCPUs (Intel Xeon).", "r²SCAN single point with electric field gradients on a coarser k-mesh as a check (22 atoms, 216 k-points, spin-polarised): 4.0 min on 16 vCPUs (Intel Xeon).", "r²SCAN single point, 2 runs (22 atoms, 216 k-points, spin-polarised): 2.0 to 2.3 min each on 16 vCPUs (AMD EPYC).", "Together these used 4.2 vCPU-hours."]}}